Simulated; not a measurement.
{"formula": "KAgHfF6", "space_group": "P312", "property": "electric field gradients and quadrupole couplings", "method": {"name": "r²SCAN", "program": "dft", "known_error": "In our tests on 74 crystals, 83 quadrupole couplings of various elements lay typically 10% from the measured ones, and within 25% four times in five, though small ones can be far off."}, "notes": ["The gradients are for atoms at rest. Vzz is the tensor's principal value of largest size. A coupling is the size of eQVzz/h, for the isotope's tabulated quadrupole moment Q (Stone, IAEA, INDC(NDS)-0833, 2021).", "Spin–orbit coupling is left out, which can move the gradients at and beside Hf. In our tests it moved some heavy elements' by next to nothing, and Bi's in Bi₂Se₃ by over half.", "The remaining notes are on the crystal's structure and ground state.", "r²SCAN puts Cu's and Ag's filled d levels too high, so such a compound's gap is typically 1 to 2 eV too narrow, and can close.", "With spin–orbit coupling a gap in r²SCAN is usually too narrow, so it needn't be nearer the real one than the gap without."], "structure": {"cell": {"a": 6.039, "c": 5.23}, "sites": [["K", "1a", 0, 0, 0], ["Ag", "1d", "1/3", "2/3", 0.5], ["Hf", "1f", "2/3", "1/3", 0.5], ["F", "6l", 0.3932, 0.0561, 0.715]], "relaxed_in": "r²SCAN", "starting_structure": "a calculated one from the Alexandria database"}, "values": {"sites": {"K": {"Vzz_1e21_V_per_m2": 0.49, "asymmetry": 0.0, "Vzz_axis": "along c", "isotope": "39K", "quadrupole_coupling_size_MHz": 0.707, "highest_NQR_line_MHz": 0.354}, "Ag": {"Vzz_1e21_V_per_m2": 3.81, "asymmetry": 0.0}, "Hf": {"Vzz_1e21_V_per_m2": 6.41, "asymmetry": 0.0, "isotope": "177Hf", "quadrupole_coupling_size_MHz": 523, "highest_NQR_line_MHz": 112}, "F": {"Vzz_1e21_V_per_m2": -2.79, "asymmetry": 0.76}}}, "ground_state": {"method": "r²SCAN", "program": "dft", "energy_above_hull_meV_per_atom": 50, "magnetic_order": "none"}, "run_times": {"this_property": ["r²SCAN single point with electric field gradients (9 atoms, 252 k-points): 22 s on 4 vCPUs (Intel Xeon)."]}}